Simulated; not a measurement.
{"formula": "SrRhIr2Ga4", "space_group": "R-3m", "property": "Mössbauer parameters", "of": {"nucleus": "193Ir"}, "method": {"name": "r²SCAN", "program": "dft", "known_error": "These runs use's own PAW data, which differ from the ground state's."}, "notes": ["Spin–orbit coupling is left out, which can move the gradients at and beside Ir. In our tests it moved some heavy elements' by next to nothing, and Bi's in Bi₂Se₃ by over half."], "values": {"sites": {"Ir": {"isomer_shift_mm_per_s": -0.23, "quadrupole_splitting_mm_per_s": 0.09}}}, "structure": {"cell": {"a": 4.225, "c": 27.51}, "sites": [["Sr", "3a", 0, 0, 0], ["Rh", "3b", 0, 0, 0.5], ["Ir", "6c", 0, 0, 0.2313], ["Ga", "6c", 0, 0, 0.1334], ["Ga", "6c", 0, 0, 0.4081]], "relaxed_in": "r²SCAN", "starting_structure": "a calculated one from the Alexandria database"}, "ground_state": {"method": "r²SCAN", "program": "dft", "energy_above_hull_meV_per_atom": 62, "magnetic_order": "none"}, "notes_on_the_results": {"notes": ["The parameters are for atoms at rest. Velocities are for the γ ray of 73 keV. The splitting has the sign of eQVzz, for the ground level's tabulated quadrupole moment Q of +751 mb (Stone, IAEA, INDC(NDS)-0833, 2021).", "At Ir, a coarser mesh of k-points changes the quadrupole splitting by 0.04 mm/s.", "So its gradient, in 10²¹ V/m², isn't given as a value: Vzz = +0.56 along c (towards a neighbouring Ga) and η = 0.", "By Löwdin's projections in the DFT code, Ir's d orbitals hold 8.12 electrons, and dxy + dx²−y² − (dxz + dyz)/2 − dz² is −0.02, with z along the axis of Vzz. These counts move charge from anions to cations, so they compare only between sites with like neighbours, and to about 0.03 electron. A positive imbalance makes Vzz more positive, but uneven p orbitals, which aren't counted, often outweigh it.", "The isomer shift is against Ir metal, from the density at the nucleus by a straight line that is fitted to the measured shifts of 7 sites. So few sites make the known error itself unsure, and five of them are complex ions, which we calculated in salts of our own choice."]}, "run_times": {"this_property": ["r²SCAN single point with electric field gradients (8 atoms, 3,267 k-points): 3.2 min on 4 vCPUs (Intel Xeon).", "r²SCAN single point with electric field gradients on a coarser k-mesh as a check (8 atoms, 1,350 k-points): 46 s on 4 vCPUs (Intel Xeon).", "r²SCAN single point (8 atoms, 722 k-points): 15 s on 4 vCPUs (AMD EPYC).", "Together these used 17 vCPU-minutes."]}}